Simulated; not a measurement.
{"formula": "KHoP4O12", "space_group": "C2/c", "property": "relaxed structure and formation energy", "method": {"name": "r²SCAN", "program": "our DFT code", "known_error": "On compounds of trivalent lanthanides with 4f in the core in our tests, it missed measured volumes by 1.5% and five formation enthalpies by 0.1 eV per atom on average. Its competing phases and elements may have used any of our builds. Put on one zero, their energies agreed within 0.13 meV per atom in nine of ten, but about one magnetic run in fifty ended in another state."}, "notes": ["A learned potential took the relaxation's first steps, and DFT finished it. No distortion of lower symmetry was looked for, except any that an order of spins or orbitals brings, so the crystal may be unstable against one.", "The hull is built from a list of measured and predicted phases of these elements, in the same method. Most of those were relaxed by a learned potential and then loosely by DFT, which in a few left the potential's cell as it was.", "A label such as P1 counts that element's sites, in the structure's order.", "The formation energy is relative to bcc K, hcp Ho (taken without spin, though weak 5d moments would lower that metal by about 20 meV per atom in r²SCAN with 4f frozen), black P (measured enthalpies usually start from red P or else from white P, which lies higher) and O₂ molecules.", "Our list of phases has no other structure of this formula, so none was compared.", "Ho is calculated as trivalent, with its 4f electrons held in the core, so their moment and levels are left out. Its PAW file is pslibrary's, regenerated with an added f projector that was set by agreement with VASP.", "Holding 4f in the core leaves false steps in formation energy from one lanthanide to the next. In our tests against measurement, and relative to La₂O₃, the sesquioxides in plain r²SCAN are bound too weakly by 0.4 eV for each Pr, 0.25 for Nd and 0.1 for Sm, and too strongly by up to 0.1 for Tb to Er and 0.2 for Tm. Gd's and Lu's, with 4f in the valence, are 0.15 and 0.2 too weak on that scale. The steps are smaller in alloys. The energy above the hull mostly cancels these steps. A frozen 4f shell overstates the lanthanides' contraction. In our r²SCAN tests against measured cells, insulators' volumes were typically 2% too large with Pr or Nd and 1 to 2% too small with Dy to Tm, against 0.5% too large with Y, La or Lu.", "The gap in r²SCAN is usually too narrow, but the 4f levels that are left out, above all Pr's and Tb's, can really lie inside a wide gap, and make the real one narrower still."], "values": {"formation_energy_eV_per_atom": -2.67, "energy_above_hull_meV_per_atom": 0, "band_gap_eV": 6.3, "gap_is_direct": true, "least_direct_gap_eV": 6.3, "density_g_per_cm3": 3.71, "volume_Å3_per_atom": 12.92, "magnetic_order_without_4f_moments": "none", "dimensions_of_bonding": 3, "is_polar": false, "nearest_neighbours_Å": {"P–O": 1.48, "Ho–O": 2.31, "K–O": 2.73}, "neighbours": {"K": "10 O (6 at 2.73 to 2.91 and 4 at 3.35 to 3.37 Å) [4 more O at 3.59 to 3.69 Å]", "Ho": "8 O at 2.31 to 2.38 Å [HoO₈ triangular dodecahedron]", "P1 and P2": "4 O at 1.48 to 1.61 Å", "O1 and O6": "1 P at 1.48 to 1.49 Å, 1 Ho at 2.31 to 2.37 Å and 1 K at 3.35 to 3.37 Å", "O2": "2 P at 1.59 and 1.61 Å (133° apart)", "O3": "2 P at 1.60 and 1.61 Å (137° apart) and 1 K at 2.90 Å", "O4 and O5": "1 P at 1.49 Å, 1 Ho at 2.33 to 2.38 Å and 1 K at 2.73 to 2.91 Å"}, "shortest_distances_of_other_pairs_Å": {"K–P": 3.29, "K–Ho": 3.72}, "lowest_mixture_of_other_formulas": [{"formula": "HoP3O9", "space_group": "Cc", "share_of_atoms": 0.722, "formation_energy_eV_per_atom": -2.733, "structure_is_by_analogy": true}, {"formula": "KPO3", "space_group": "P2_1/c", "share_of_atoms": 0.278, "formation_energy_eV_per_atom": -2.45, "structure_is_from": "the Materials Project"}], "energy_above_that_mixture_meV_per_atom": -16}, "structure": {"cell": {"a": 7.796, "b": 12.299, "c": 10.398, "beta": 111.1}, "sites": [["K", "4e", 0, 0.1837, 0.25], ["Ho", "4e", 0, 0.8809, 0.25], ["P", "8f", 0.0427, 0.3282, 0.9972], ["P", "8f", 0.2198, 0.4766, 0.4395], ["O", "8f", 0.0561, 0.2414, 0.6018], ["O", "8f", 0.0676, 0.429, 0.91], ["O", "8f", 0.0995, 0.3702, 0.4334], ["O", "8f", 0.1444, 0.01, 0.4176], ["O", "8f", 0.2135, 0.3003, 0.1149], ["O", "8f", 0.2195, 0.0289, 0.6796]], "relaxed_in": "r²SCAN", "before_relaxation": {"source": "a calculated one from the Materials Project", "space_group": "C2/c", "cell": {"a": 7.915, "b": 12.502, "c": 10.517, "beta": 111.02}, "sites": [["K", "4e", 0, 0.1842, 0.25], ["Ho", "4e", 0, 0.8802, 0.25], ["P", "8f", 0.0443, 0.3294, 0.9967], ["P", "8f", 0.2213, 0.4761, 0.4429], ["O", "8f", 0.0521, 0.2433, 0.6024], ["O", "8f", 0.0712, 0.4293, 0.91], ["O", "8f", 0.0996, 0.3712, 0.4362], ["O", "8f", 0.1461, 0.0101, 0.414], ["O", "8f", 0.2121, 0.3019, 0.1154], ["O", "8f", 0.2153, 0.0314, 0.6741]]}}, "notes_on_the_results": {"notes": ["Through its 8 O, Ho shares corners with 8 P. Through its 4 O, each P shares corners with 2 Ho and 2 P (P–O–P 133 to 137°). That count leaves out K.", "The relaxed crystal is itself among the listed phases, one from the Materials Project, and the Materials Project or the COD lists a sample in its space group.", "No moments survive from a start with parallel spins.", "The band gap is direct, at Γ."]}, "run_times": {"relaxation_and_ground_state": ["The learned potential PET-OMat, first guess at the structure, which DFT may not use (36 atoms): 10 s on 4 vCPUs (AMD EPYC).", "Our DFT code, r²SCAN single point, 2 runs (36 atoms): 12 s (3×3×3 k-mesh, spin-polarised) and 13 s (100 k-points) on 16 vCPUs (AMD EPYC).", "Our DFT code, r²SCAN relaxation (36 atoms, 3×3×3 k-mesh, 8 steps): 15 s on 16 vCPUs (AMD EPYC).", "Our DFT code, r²SCAN single point with band energies, 2 runs (36 atoms, 24 k-points): 13 s (bands at 27 k-points) and 23 s (bands at 76 k-points) on 16 vCPUs (AMD EPYC).", "Together these used 21 vCPU-minutes."]}}